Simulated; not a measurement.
{"formula": "BaS", "space_group": "Fm-3m", "property": "relaxed structure and ground state", "method": {"name": "B3LYP", "program": "dft", "in_general": "The crystal is relaxed with density functional theory in a plane-wave PAW code, using B3LYP, a hybrid functional that was fitted to molecules, with a fifth of exact exchange, with spin. DFT starts from a learned potential's guess (PET-MAD or PET-OMat) where that lies near the starting structure, and from the starting structure too where the guess goes far. A few collinear magnetic orders are tried wherever a moment survives, and the relaxation keeps the starting symmetry unless such an order lowers it. All this is at 0 K, for perfectly ordered crystals, without zero-point energy, spin–orbit coupling, a Hubbard U or long-range dispersion forces. Here r²SCAN relaxes each crystal first and searches its magnetic orders. B3LYP then relaxes it again on a coarser k-mesh, and its energy is corrected to the usual mesh by the change that r²SCAN shows between the two. In HSE06, where we tested it, that leaves an error of about 2 meV per atom in an insulator, and up to 20 in a metal. Where both functionals give a crystal no moments and a gap of over 0.15 eV, and r²SCAN shows that the coarser mesh displaces its structure, that is corrected in the same way."}, "structure": {"cell": {"a": 6.499}, "sites": [["Ba", "4a", 0, 0, 0], ["S", "4b", 0.5, 0.5, 0.5]], "relaxed_in": "B3LYP", "starting_structure": "a measured one from the Crystallography Open Database", "before_relaxation": {"space_group": "Fm-3m", "cell": {"a": 6.388}, "sites": [["Ba", "4a", 0, 0, 0], ["S", "4b", 0.5, 0.5, 0.5]]}}, "values": {"volume_Å3_per_atom": 34.31, "density_g_per_cm3": 4.1, "formation_energy_eV_per_atom": -2.439, "band_gap_eV": 3.63, "least_direct_gap_eV": 3.79, "magnetic_order": "none"}, "measured": ["Measured at an unlisted temperature: a = 6.388 Å (Wyckoff, Crystal Structures, volume 1, 1963; COD 9008600). The relaxed volume is 5.3% larger."], "notes_on_the_results": {"notes": ["Relaxed BaS: space group Fm-3m, 2 atoms in the primitive cell, 34.31 Å³ per atom, 4.10 g/cm³", "Neighbours: Ba has 6 S at 3.25 Å [BaS₆ octahedron]. S has 6 Ba at 3.25 Å.", "Formation energy: −2.439 eV per atom, from bcc Ba (space group Im-3m) and orthorhombic S₈ (space group Fddd).", "Magnetism: no moments.", "r²SCAN had relaxed the crystal to 33.16 Å³ per atom.", "Band gap (B3LYP): 3.63 eV, indirect, from Γ to X. The least direct gap is 3.79 eV, at X. On this structure r²SCAN's gap is 2.62 eV, and its least direct gap is 2.76 eV."]}, "run_times": {"this_calculation": ["r²SCAN single point, 4 runs (2 atoms): from 1 s (8×8×8 k-mesh) to 4 s (5×5×5 k-mesh, spin-polarised) on 4 vCPUs, summing to 8 s.", "r²SCAN relaxation (2 atoms, 5×5×5 k-mesh, 4 steps): 4 s on 4 vCPUs (Intel Xeon 6975P-C).", "B3LYP relaxation (2 atoms, 4×4×4 k-mesh, 4 steps): 36 s on 16 vCPUs (Intel Xeon).", "r²SCAN single point with band energies, 3 runs (2 atoms, 5×5×5 k-mesh): from 1 s (bands at 47 k-points) to 1 s (bands at 6 k-points) on 4 vCPUs, summing to 3 s.", "B3LYP single point with band energies (2 atoms, 5×5×5 k-mesh, bands at 2 k-points): 26 s on 16 vCPUs (Intel Xeon).", "Together these used 18 vCPU-minutes."]}}